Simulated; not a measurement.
{"subject": "Diffusion of one In adatom on Si(100)-(2×1), with one OH and one H on each dimer, and every OH on the same side of the row", "series": ["Adatoms on Si(100)-(2×1), with one OH and one H on each dimer, and every OH on the same side of the row, in which the adatom changes"], "substrate": "The cell has H₂₄O₄Si₅₆ and one adatom, in 10.87 × 10.87 Å at 90°, and is 26.5 Å high. The slab was cut from the bulk crystal, with 7 atomic layers and an H-capped back. The lowest 2 layers and their H are held. The best arrangements from annealing with the learned potential PET-MAD-S were at most 0.01 eV lower in DFT. Its lattice constants are r²SCAN+rVV10's. The clean slab was relaxed in each semilocal method, also from one random shake, which found nothing lower by over 0.02 eV.", "method": {"r²SCAN+rVV10": "Plane-wave PAW in the DFT code, with a cutoff of 570 eV (the middle of a smooth one), 2 × 2 k-points shifted off Γ, Gaussian smearing of 0.01 eV extrapolated to zero, and a dipole correction. Spin is collinear, with a free moment. Each site and saddle is converged to 0.03 eV/Å on DFT's own forces, and each saddle's DFT curvature along its path is negative or nearly zero, unless a doubt says otherwise. Forces had an SCF tolerance of 1e-6 eV an atom, which is looser than the default. Each energy had the default, and the program's search for lower electronic states.", "rev-vdW-DF2": "Converged in the same way in the same cell, with a cutoff of 510 eV. Its points began at r²SCAN+rVV10's, and it had no search of its own for other sites or paths.", "PBEsol": "Converged in the same way in the same cell, with a cutoff of 510 eV. Its points began at r²SCAN+rVV10's, and it had no search of its own for other sites or paths.", "HSE06+D3(BJ)": "Single points on r²SCAN+rVV10's structures, at 510 eV, with the search for lower electronic states. D3 has its published weights, under which its coefficients can jump along a path, so the barriers are HSE06's without it. Only each route's highest saddle was repeated.", "search": "The learned potential PET-MAD-S v1.6.0, corrected to this case's 324 r²SCAN+rVV10 points, proposed the structures. From 25 unlike places it found 16 sites and traced 212 paths between sites. Exchange with the surface's atoms isn't covered. Every energy here is DFT's, but which sites a saddle joins, and the stability of each point in other directions, rest on that corrected potential. Two uncorrected potentials also relaxed starts on and between the surface's caps. DFT tried 3 proposals of theirs, which gave no site under the lowest until then. One more round let routes stop at minima beneath the surface that lie above the lowest site, and gave no clearly lower route on the corrected potential.", "left_out": "The energies have no zero-point or thermal part, and no spin–orbit coupling. The cell is neutral, and the surface has no defects but those named."}, "known_errors": ["Against 87 measured barriers on flat faces, mostly of metals, r²SCAN+rVV10's median error is 26% (0.08 eV), more often too high than too low, which misses our mark of 20%. Between cases that share an adatom or a substrate and differ by over 0.1 eV, it has the right order in 169 of 186 pairs, with a mean error of 47% of the mean difference. The measurements have errors too, and those of different laboratories sometimes differ severalfold. Only 9 of them aren't on metals (Ge(001), Si(001), TiO2(110), graphene), and there the median error is 31% (0.09 eV), or 26% in PBEsol.", "Against 26 measured adsorption energies of metal atoms, nearly all on metals, r²SCAN+rVV10's median error is 26% (0.53 eV; always guessing the measured median gives 15%), and it binds too strongly in 21. That misses our mark of 10%.", "A harder search from other starts, begun on another potential, was made for 19 random cases of this sort (4 slower ones, on the less symmetric faces above all, had not ended, and may do worse). It changed 1 of 18 barriers by over 0.03 eV (+0.12 eV), and 3 more had a value in only one of the searches. Rearranged structures are only met by chance, and it met one over 0.1 eV below the usual search's lowest in 4 of those cases. In one its lowest site was 0.1 eV (3%) lower.", "Thicker or wider slabs of this sort weren't tried with an adatom."], "meanings": "An adsorption energy is from the clean slab and the free atom, and is negative where the atom binds. A barrier for hopping is the highest saddle on the lowest route that was found from the adatom's lowest site to a copy of it, less that site's energy. A structure counts as rearranged, and not as a site, if an atom of the slab has left its place, or if the adatom lies over 2 Å below where it would touch the slab from above (by covalent radii). The capping O isn't counted in that height, so a site may lie between the caps or under them. At a site no such O has come off the slab. Hydrogen isn't counted in that height, and at a site the hydrogens may have turned, and one may have left its atom, by up to 4.2 Å.", "doubts": ["Some of these results are doubtful; see the notes after them."], "energies_eV": {"barrier for hopping, in the easiest direction": {"r²SCAN+rVV10": 0.59, "rev-vdW-DF2": 0.576, "PBEsol": 0.411, "HSE06": 0.523}, "barrier for hopping, in any other direction": {"r²SCAN+rVV10": 0.631, "rev-vdW-DF2": 0.583, "PBEsol": 0.588, "HSE06": 0.597}, "adsorption energy": {"r²SCAN+rVV10": -1.456, "rev-vdW-DF2": -1.444, "PBEsol": -1.722, "HSE06+D3(BJ)": -1.578}, "adsorption energy in a structure with a surface bond to H opened": {"r²SCAN+rVV10": -1.095, "rev-vdW-DF2": -0.803, "PBEsol": -0.963}}, "agreement_between_methods": ["The barrier for hopping spans 0.179 eV among these 4 methods, or 34% of their mean size.", "The adsorption energy spans 0.278 eV among these 4 methods, or 18% of their mean size.", "The adsorption energy in a structure with a surface bond to H opened spans 0.292 eV among these 3 methods, or 31% of their mean size.", "In rev-vdW-DF2 and HSE06 the saddle that is given here for another direction is the lower one, so there it gives the easiest direction's barrier.", "They agree on the sign of each energy that more than one of them gives."], "rates_per_second": {"about": "At 25, 100, 250 and 400 °C, for crossing one copy of that saddle from the site that its barrier counts from, by transition-state theory with no tunnelling or recrossing. Every method takes r²SCAN+rVV10's prefactors, which treat the adatom alone, on a held slab, as a quantum harmonic oscillator. The prefactors haven't been checked against measurements, and an error of 0.1 eV in a barrier changes a rate 49-fold at 25 °C and 5.6-fold at 400 °C.", "hopping, in the easiest direction": {"prefactor": "1.5e12, 1.5e12, 1.5e12, 1.5e12 (from vibrations of 1.2, 1.9 and 2.2 THz at the site, and 1.3 and 2.8 THz across the saddle)", "r²SCAN+rVV10": "1.6e2, 1.6e4, 3.0e6, 5.6e7", "rev-vdW-DF2": "2.7e2, 2.4e4, 4.1e6, 7.1e7", "PBEsol": "1.7e5, 4.1e6, 1.6e8, 1.2e9", "HSE06": "2.1e3, 1.3e5, 1.3e7, 1.8e8", "fastest_over_slowest": "1.1e3, 2.6e2, 53, 22"}, "hopping, in any other direction": {"prefactor": "1.2e12, 1.2e12, 1.2e12, 1.2e12 (from vibrations of 1.2, 1.9 and 2.2 THz at the site, and 1.9 and 2.2 THz across the saddle)", "r²SCAN+rVV10": "2.6e1, 3.7e3, 1.0e6, 2.3e7", "rev-vdW-DF2": "1.7e2, 1.6e4, 2.9e6, 5.3e7", "PBEsol": "1.4e2, 1.4e4, 2.6e6, 4.8e7", "HSE06": "9.9e1, 1.1e4, 2.2e6, 4.1e7", "fastest_over_slowest": "6.5, 4.4, 2.9, 2.3"}}, "routes_in_r²SCAN+rVV10": {"barrier for hopping, in the easiest direction": "The route runs along the dimer rows. On the corrected potential the route has 2 moves, of 3.8 and 0.1 Å, and advances by (2.7, 2.7) Å. A move of under 0.3 Å is the surface's own rearrangement, such as a dimer's flip.", "barrier for hopping, in any other direction": "The route runs across the dimer rows. On the corrected potential the route has 7 moves, of 0.0, 3.2, 0.1, 0.1, 0.7, 4.2 and 0.1 Å, and advances by (5.4, -5.4) Å. A move of under 0.3 Å is the surface's own rearrangement, such as a dimer's flip."}, "sites_and_saddles_in_r²SCAN+rVV10": {"lowest site": {"nearest_neighbours_A": "2 O at 2.55, 1 H at 3.11, 1 H at 3.13, 1 Si at 3.17, 1 H at 3.24, 1 H at 3.27, 1 Si at 3.45, 1 Si at 3.47, 1 Si at 3.53", "height_over_the_clean_slab's_outermost_atom_A": -0.57, "most_displaced_atom_of_the_slab_but_any_H_that_keeps_its_bond": "O, by 0.33 Å", "adatom's_Hirshfeld_moment_muB": 0.0, "atoms_around_the_adatom_A": "In 0.00 0.00 0.00; O -0.20 -2.54 -0.01; O 2.55 0.19 0.00; H -3.09 0.35 -0.08; H -0.32 3.12 -0.09; Si 1.22 -1.20 -2.67; H -0.89 -3.09 0.39; H 3.13 0.80 0.46; Si 0.29 -3.06 -1.55; Si 3.09 -0.27 -1.56; Si -1.63 1.65 -2.66; Si -3.45 0.73 -1.48; Si -0.70 3.47 -1.50; Si -0.20 0.23 -3.94"}, "saddle of the hop in the easiest direction": {"energy_over_the_lowest_site_eV": 0.59, "nearest_neighbours_A": "1 H at 2.57, 1 O at 2.63, 1 Si at 2.94, 1 Si at 2.95, 1 H at 3.18, 2 Si at 3.32, 2 Si at 3.34", "height_over_the_clean_slab's_outermost_atom_A": -1.44, "most_displaced_atom_of_the_slab_but_any_H_that_keeps_its_bond": "O, by 0.49 Å", "adatom's_Hirshfeld_moment_muB": 0.0, "adatom's_rough_share_of_the_motion_along_the_path": 0.95, "atoms_around_the_adatom_A": "In 0.00 0.00 0.00; H -1.73 1.74 0.78; O 1.80 -1.64 1.01; Si -2.02 2.03 -0.67; Si 2.06 -2.02 -0.64; H 1.45 -2.38 1.52; Si 0.13 -2.79 -1.79; Si -2.79 0.10 -1.80; Si 2.83 -0.08 -1.77; Si -0.07 2.82 -1.79; Si -1.33 -1.34 -3.04; Si 1.36 1.35 -3.03"}, "saddle of the hop in another direction": {"energy_over_the_lowest_site_eV": 0.631, "nearest_neighbours_A": "1 H at 2.36, 1 H at 2.37, 1 Si at 3.10, 1 Si at 3.11, 1 Si at 3.28", "height_over_the_clean_slab's_outermost_atom_A": 0.1, "most_displaced_atom_of_the_slab_but_any_H_that_keeps_its_bond": "Si, by 0.15 Å", "adatom's_Bader_charge_e": 0.54, "adatom's_Hirshfeld_moment_muB": 0.0, "adatom's_rough_share_of_the_motion_along_the_path": 0.93, "atoms_around_the_adatom_A": "In 0.00 0.00 0.00; H 1.40 1.71 -0.84; H -1.71 -1.41 -0.84; Si 0.84 1.99 -2.23; Si -2.00 -0.85 -2.22; Si -0.11 0.09 -3.28; H 1.89 -3.58 -0.10; H -3.66 1.96 -0.15"}, "other site 1": {"energy_over_the_lowest_site_eV": 0.064, "nearest_neighbours_A": "1 O at 2.54, 1 O at 2.69, 1 H at 3.05, 1 H at 3.11, 1 Si at 3.13, 1 H at 3.22, 1 H at 3.23, 2 Si at 3.42, 1 Si at 3.47", "height_over_the_clean_slab's_outermost_atom_A": -0.67, "most_displaced_atom_of_the_slab_but_any_H_that_keeps_its_bond": "O, by 0.28 Å", "adatom's_Hirshfeld_moment_muB": 0.0, "atoms_around_the_adatom_A": "In 0.00 0.00 0.00; O -0.16 -2.54 0.08; O 2.68 0.07 0.18; H -3.03 0.33 0.01; H -0.29 3.09 0.02; Si 1.27 -1.22 -2.58; H 3.06 -0.53 0.83; H -0.86 -3.07 0.47; Si -1.58 1.63 -2.56; Si 0.34 -3.08 -1.46; Si 3.14 -0.33 -1.43; Si -3.40 0.71 -1.39; Si -0.67 3.46 -1.39; Si -0.16 0.21 -3.85"}, "structure with a surface bond to H opened": {"found": "Apart from the search, by a relaxation that began with the atom inside such a bond. Here one O–H bond has gone from 0.96 to 3.20 Å, with that H 1.75 Å from the adatom. Any other method relaxed this structure.", "nearest_neighbours_A": "1 H at 1.75, 1 O at 2.09, 1 O at 2.42", "height_over_the_clean_slab's_outermost_atom_A": -0.34, "most_displaced_atom_of_the_slab_but_any_H_that_keeps_its_bond": "H, by 2.66 Å, with its neighbours 1 In at 1.75 Å", "adatom's_Hirshfeld_moment_muB": 0.45, "atoms_around_the_adatom_A": "In 0.00 0.00 0.00; H -0.15 0.56 1.65; O -0.06 -2.08 -0.16; O 2.39 0.32 -0.21; H 2.92 0.86 0.38; H -3.06 0.64 -0.27; Si 0.32 -2.68 -1.62; Si 1.24 -0.95 -2.97; H -0.31 3.39 -0.27; Si 3.03 -0.03 -1.76; Si -1.58 1.92 -2.87; Si -3.40 1.01 -1.68; Si -0.67 3.74 -1.68"}}, "clean_surface": {"band_edges_on_a_Γ_centred_2x2_mesh_from_the_vacuum_eV": {"r²SCAN+rVV10": [-4.86, -3.55], "HSE06+D3(BJ)": [-5.15, -3.41]}, "the_same_at_the_k_points_of_the_adatom's_runs,_which_can_miss_the_edges": {"r²SCAN+rVV10": [-4.92, -3.38], "HSE06+D3(BJ)": [-5.21, -3.23]}}, "free_atom": {"moment_muB": {"r²SCAN+rVV10": 1.0, "rev-vdW-DF2": 1.0, "PBEsol": 1.0, "HSE06+D3(BJ)": 1.0}}, "notes_on_the_results": {"doubts": ["The search's lowest site opens no bond of the surface's caps. A separate start, with the atom inside one of the surface's bonds to H, ended with one O–H bond open, 0.36 eV higher in r²SCAN+rVV10. That is only a local minimum, and other such structures, which can be far lower, weren't sought.", "The search in r²SCAN+rVV10 ended with a site or path that DFT hadn't converged and that might change a barrier.", "The search in r²SCAN+rVV10 stopped at its limit of paths or time, with rival routes untraced, so a barrier may be too high, and the direction that is called the easiest is only the easiest that was found.", "In r²SCAN+rVV10 the lowest site, saddle of the hop in the easiest direction, saddle of the hop in another direction and other site 1 have partly filled or nearly touching levels, so the energy and moment there may depend on the cell and the k-mesh, and no polaron was sought.", "For the saddle of the hop in another direction, the program warned in HSE06+D3(BJ) that D3's coefficients switch near this geometry, which affects the adsorption energy.", "In HSE06+D3(BJ) the lowest site, saddle of the hop in the easiest direction and saddle of the hop in another direction have partly filled or nearly touching levels, so the energy and moment there may depend on the cell and the k-mesh, and no polaron was sought."]}, "run_times": ["r²SCAN+rVV10 relaxation of a clean slab (84 atoms): 84 s on 16 vCPUs (AMD EPYC).", "search for sites and paths on the learned potential PET-MAD-S v1.6.0 (85 atoms): 4,213 s on 8 vCPUs (AMD EPYC).", "r²SCAN+rVV10 single points that steer the search in the DFT code, 85 runs (85 atoms): 43 to 385 s each on 16 vCPUs (AMD EPYC, AMD EPYC 9755, Intel Xeon, Intel Xeon 6975P-C, Intel Xeon Platinum 8488C).", "search for sites and paths on the learned potential PET-MAD-S v1.6.0, corrected to the DFT points so far, 16 runs (85 atoms): 1,839 to 8,769 s each on 16 vCPUs (AMD EPYC, Intel Xeon).", "r²SCAN+rVV10 points that settle a minimum, and its search for lower states, in the DFT code, 4 runs (85 atoms): 170 to 421 s each on 16 vCPUs (AMD EPYC, Intel Xeon).", "r²SCAN+rVV10 points that settle a saddle, and its search for lower states, in the DFT code, 6 runs (85 atoms): 178 to 844 s each on 16 vCPUs (AMD EPYC, Intel Xeon).", "search for sites between the caps, on the learned potential PET-MAD-S v1.6.0 (85 atoms): 120 s on 16 vCPUs (Intel Xeon).", "search for sites between the caps, on the learned potential PET-OMat-S v1.0.0 (85 atoms): 150 s on 16 vCPUs (AMD EPYC).", "r²SCAN+rVV10 single points that steer the search in the DFT code, 44 runs (85 atoms): 9 to 26 s each on one H100.", "r²SCAN+rVV10 points that settle a saddle, and its search for lower states, in the DFT code, 8 runs (85 atoms): 34 to 65 s each on one H100.", "r²SCAN+rVV10 points that settle a minimum, and its search for lower states, in the DFT code, 4 runs (85 atoms): 36 to 59 s each on one H100.", "r²SCAN+rVV10 single point of a clean slab, with the search for lower states, in the DFT code (84 atoms): 50 s on 16 vCPUs (AMD EPYC).", "r²SCAN+rVV10 states of a free atom in the DFT code (1 atoms): 224 s on 8 vCPUs (AMD EPYC).", "r²SCAN+rVV10 single point of a clean slab, for its band edges, in the DFT code (84 atoms): 11 s on one H200.", "rev-vdW-DF2 relaxation of a clean slab, 2 runs (84 atoms): 27 to 84 s each on 16 vCPUs (AMD EPYC).", "rev-vdW-DF2 points that settle a minimum, and its search for lower states, in the DFT code, 4 runs (85 atoms): 49 to 83 s each on one H100.", "PBEsol relaxation of a clean slab, 2 runs (84 atoms): 25 to 59 s each on 16 vCPUs (AMD EPYC, Intel Xeon).", "PBEsol points that settle a minimum, and its search for lower states, in the DFT code, 4 runs (85 atoms): 41 to 58 s each on one H100.", "r²SCAN+rVV10 single points for the adatom's vibrations in the DFT code, 3 runs (85 atoms): 15 to 25 s each on one H100.", "rev-vdW-DF2 single point of a clean slab, with the search for lower states, in the DFT code (84 atoms): 55 s on 16 vCPUs (AMD EPYC).", "rev-vdW-DF2 states of a free atom in the DFT code (1 atoms): 142 s on 8 vCPUs (AMD EPYC).", "rev-vdW-DF2 points that settle a saddle, and its search for lower states, in the DFT code, 2 runs (85 atoms): 47 to 100 s each on one H100.", "PBEsol single point of a clean slab, with the search for lower states, in the DFT code (84 atoms): 62 s on 16 vCPUs (AMD EPYC).", "PBEsol states of a free atom in the DFT code (1 atoms): 118 s on 8 vCPUs (AMD EPYC).", "PBEsol points that settle a saddle, and its search for lower states, in the DFT code, 2 runs (85 atoms): 73 to 94 s each on one H100.", "HSE06+D3(BJ) single point of a clean slab, with the search for lower states, in the DFT code (84 atoms): 31 s on one H100.", "HSE06+D3(BJ) states of a free atom in the DFT code (1 atoms): 234 s on 8 vCPUs (AMD EPYC).", "HSE06+D3(BJ) single point of a clean slab, for its band edges, in the DFT code (84 atoms): 13 s on one H100.", "HSE06+D3(BJ) single points, with the search for lower states, in the DFT code (85 atoms): 50 s on one H100."]}